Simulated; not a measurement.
{"formula": "Sr2CuAu3Al4", "space_group": "P-4m2", "property": "optical response and colour of a metal", "method": {"name": "r²SCAN", "program": "dft", "known_error": "In our tests on 21 metals, its reflectance near 633 nm missed the measured one by 4 percentage points in the median, but by 19 to 28 in copper, TiN and AuAl₂, and in an earlier test by 38 in VN."}, "notes": ["The spectrum is that of independent particles, without local fields or spin–orbit coupling. The free electrons' damping isn't calculated, but taken as 0.1 eV. The transitions between bands are smeared by 0.1 eV, and their lifetimes, which would smooth peaks and dips, are left out.", "A reflectance is a flat surface's at normal incidence, and the colour is that of its mirror reflection in daylight. They and ε are means over polarisations. The film is free-standing and has that mean ε, and the sunlight is AM1.5G. The sphere is far smaller than the wavelength, and a value for a range is a mean over photon energy.", "r²SCAN puts the filled d bands of Au too high, so any transitions from them begin too low, in a true metal by some tenths of an eV.", "The lowest plasmon is taken as the first energy at which ε₁ rises through zero with an ε₂ under 2, or under 5 if that zero is sharp. The strongest peak of energy loss can lie far higher. Over 8 eV ε₁ often grazes zero, so the plasmon can be many eV wide, and another zero could have counted. Its energy hasn't been tested against measurement."], "structure": {"cell": {"a": 4.445, "c": 10.506}, "sites": [["Sr", "2g", 0, 0.5, 0.2456], ["Cu", "1a", 0, 0, 0], ["Au", "1b", 0.5, 0.5, 0], ["Au", "2g", 0, 0.5, 0.6323], ["Al", "1c", 0.5, 0.5, 0.5], ["Al", "1d", 0, 0, 0.5], ["Al", "2g", 0, 0.5, 0.8818]], "relaxed_in": "r²SCAN", "starting_structure": "a calculated one from the Alexandria database"}, "values": {"unscreened_plasma_energy_of_free_electrons_eV": 4.85, "least_unscreened_plasma_energy_over_polarisations_eV": 3.5, "polarisation_of_plasmon_and_onset": "across c", "lowest_plasmon_eV": 10.56, "interband_onset_eV": null, "reflectance_percent": {"450 nm": 66, "550 nm": 65, "633 nm": 66, "650 nm": 66}, "permittivity_at_633_nm": {"ε1": -10, "ε2": 15}, "interband_ε2": {"0.5 eV": 106, "0.75 eV": 54, "1 eV": 31, "1.25 eV": 26, "1.5 eV": 21, "2 eV": 14, "3 eV": 6.0, "5 eV": 5.5}, "plasmonic_quality_−ε1/ε2_at_633_nm": 0.69, "colour_CIELAB": {"L*": 85, "a*": -1, "b*": 0, "C*": 1}, "sunlight_absorbed_by_an_opaque_piece_percent": 30, "daylight_through_a_10_nm_film_percent": 29, "width_of_hyperbolic_range_eV": 0.0, "absorption_of_a_small_sphere_in_water_um2_per_um3": {"400 to 700 nm": 25, "700 to 1350 nm": 4.8}, "mean_interband_ε2_from_800_to_2500_nm": 41}, "ground_state": {"method": "r²SCAN", "program": "dft", "energy_above_hull_meV_per_atom": 31, "magnetic_order": "none"}, "notes_on_the_results": {"notes": ["The free electrons' plasma energy is 4.85 eV (5.4 across c and 3.5 along c). The plasmon is given for light polarised across c, where the crystal conducts best. With the transitions between bands, the lowest plasmon lies at 10.56 eV, where that polarisation's ε₁ rises through zero and ε₂, with the free electrons' part, is 1.7.", "Up to 8 eV, the mean ε₂ of the transitions between bands has a local peak of 5.9 at 4.7 eV. For light polarised across c, the ε₂ of the transitions between bands is already over 1 at 0.3 eV, the lowest energy that is looked at, so no onset is given. A clear window, in which it stays under 1 just above the plasmon, is looked for only where the plasmon lies under 5 eV.", "At 633 nm, by axis, ε is −8.0 + 16i across c and −15 + 13i along c. Depending on the polarisation, it reflects 62% across c and 74% along c, a contrast of 12 points.", "The absorption of a small sphere of it in water has no strong, clear peak between 0.5 and 5 eV, but rises to 77 μm² per μm³ by 5 eV. The sphere's plasmon needs ε₁ near −3.5 and a small ε₂.", "From 3.53 eV to 4.66 eV, ε₁ is negative for one polarisation and positive for another, and that is the widest of several such stretches. But to count as hyperbolic it has to be larger in size than ε₂ in both, and no such range is 0.05 eV wide. Within that stretch it comes nearest at 3.84 eV, where ε is −2.1 + 4.6i across c and 1.6 + 4.9i along c."]}, "run_times": {"this_property": ["r²SCAN single point with independent-particle optics (10 atoms, 294 k-points, 147-point k-mesh for the optics, 128 bands, k·p interpolation between the k-points): 77 s on 4 vCPUs (AMD EPYC)."]}}